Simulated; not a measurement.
{"formula": "La2Ir3ZnP4", "space_group": "P-4m2", "property": "Mössbauer parameters", "of": {"nucleus": "193Ir"}, "method": {"name": "r²SCAN", "program": "dft", "known_error": "These runs use's own PAW data, which differ from the ground state's."}, "notes": ["Spin–orbit coupling is left out, which can move the gradients at and beside Ir. In our tests it moved some heavy elements' by next to nothing, and Bi's in Bi₂Se₃ by over half."], "values": {"sites": {"Ir1": {"isomer_shift_mm_per_s": -0.95, "quadrupole_splitting_mm_per_s": -1.5, "Vzz_1e21_V_per_m2": -9.7, "asymmetry": 0, "Vzz_axis": "along c"}, "Ir2": {"isomer_shift_mm_per_s": 0.56, "quadrupole_splitting_mm_per_s": -0.9, "Vzz_1e21_V_per_m2": -5.33, "asymmetry": 0.76, "Vzz_axis": "along c (towards a neighbouring P)"}}, "mean_isomer_shift_mm_per_s": 0.06}, "structure": {"cell": {"a": 4.247, "c": 9.611}, "sites": [["La", "2g", 0, 0.5, 0.2576], ["Ir", "1a", 0, 0, 0], ["Ir", "2g", 0, 0.5, 0.6087], ["Zn", "1b", 0.5, 0.5, 0], ["P", "1c", 0.5, 0.5, 0.5], ["P", "1d", 0, 0, 0.5], ["P", "2g", 0, 0.5, 0.8617]], "relaxed_in": "r²SCAN", "starting_structure": "a calculated one from the Alexandria database"}, "ground_state": {"method": "r²SCAN", "program": "dft", "energy_above_hull_meV_per_atom": 67, "magnetic_order": "none"}, "notes_on_the_results": {"notes": ["The parameters are for atoms at rest. Velocities are for the γ ray of 73 keV. The splitting has the sign of eQVzz, for the ground level's tabulated quadrupole moment Q of +751 mb (Stone, IAEA, INDC(NDS)-0833, 2021). A site's number counts its element's sites in the structure's order.", "By Löwdin's projections in the DFT code, Ir1's d orbitals hold 8.22 electrons, and dxy + dx²−y² − (dxz + dyz)/2 − dz² is +0.08, with z along the axis of Vzz; Ir2's d orbitals hold 8.02 electrons, and dxy + dx²−y² − (dxz + dyz)/2 − dz² is −0.14, with z along the axis of Vzz. These counts move charge from anions to cations, so they compare only between sites with like neighbours, and to about 0.03 electron. A positive imbalance makes Vzz more positive, but uneven p orbitals, which aren't counted, often outweigh it.", "The isomer shift is against Ir metal, from the density at the nucleus by a straight line that is fitted to the measured shifts of 7 sites. So few sites make the known error itself unsure, and five of them are complex ions, which we calculated in salts of our own choice."]}, "run_times": {"this_property": ["r²SCAN single point with electric field gradients (10 atoms, 2,352 k-points): 2.1 min on 4 vCPUs (Intel Xeon).", "r²SCAN single point with electric field gradients on a coarser k-mesh as a check (10 atoms, 1,152 k-points): 44 s on 4 vCPUs (Intel Xeon).", "r²SCAN single point (10 atoms, 512 k-points): 30 s on 4 vCPUs (AMD EPYC).", "Together these used 13 vCPU-minutes."]}}